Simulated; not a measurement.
{"material": "amorphous Ge₂₃Se₄₆S₃₁", "nominal_atomic_percent": {"Ge": 23.0, "S": 31.0, "Se": 46.0}, "how_its_cells_were_made": "A learned potential (a NEP) cooled 6 melts of about 100 atoms (starting temperature 1200 K) at 0.7 K/ps, under 0.3 GPa, and another, PET-MAD, annealed them. VASP, in r²SCAN+rVV10 without spin, then relaxed each glass's atoms and volume at 0 K. The melts were cooled under a load, which was chosen to bring six trial glasses near their measured densities. So fast a quench leaves more disorder than a real glass has, and the composition may really crystallise or unmix.", "cell": "Number 2 of 6. One cell's values scatter about the glass's.", "atoms_in_the_cell": {"Ge": 23, "S": 31, "Se": 46}, "structure": {"method": "A learned potential's quench, last relaxed in r²SCAN+rVV10 by our DFT code.", "cubic_cell_side_angstrom": 14.276, "positions_angstrom": {"Ge": [[9.81, 0.4, 2.74], [4.44, 4.4, 4.29], [3.56, 12.1, 1.1], [5.8, 6.02, 10.13], [8.56, 5.19, 12.2], [7.7, 3.16, 9.48], [14.08, 0.9, 6.97], [6.58, 5.41, 6.85], [0.72, 3.38, 4.45], [6.28, 0.27, 10.59], [6.07, 14.06, 13.87], [13.54, 1.54, 13.23], [12.82, 7.84, 5.35], [0.49, 2.47, 10.0], [9.87, 11.99, 4.68], [0.54, 3.42, 0.86], [10.88, 7.8, 7.68], [8.59, 6.01, 0.74], [4.99, 11.28, 6.29], [3.65, 13.41, 8.42], [4.67, 9.44, 0.49], [7.74, 4.45, 3.73], [8.42, 9.95, 6.34]], "S": [[5.41, 11.08, 1.86], [13.95, 1.42, 4.79], [7.05, 4.87, 13.83], [3.9, 13.6, 13.75], [0.11, 8.28, 2.09], [7.51, 1.02, 8.87], [2.34, 9.89, 4.23], [5.27, 3.68, 6.23], [11.19, 6.42, 5.93], [0.49, 1.18, 0.8], [10.51, 12.36, 11.14], [4.08, 0.39, 10.2], [3.18, 6.9, 2.35], [12.38, 11.6, 11.36], [7.61, 12.56, 13.27], [13.81, 6.82, 0.7], [5.85, 4.18, 2.56], [6.31, 9.64, 5.63], [9.49, 4.92, 2.45], [13.92, 4.31, 2.73], [8.75, 8.47, 7.94], [6.37, 1.48, 12.44], [13.44, 3.77, 13.39], [11.93, 12.83, 4.45], [4.81, 7.28, 1.17], [5.67, 3.8, 10.09], [8.43, 13.02, 3.35], [5.15, 11.74, 8.49], [1.47, 1.95, 7.99], [8.02, 8.18, 0.94], [5.91, 9.22, 12.88]], "Se": [[0.98, 11.44, 3.46], [3.13, 8.32, 10.75], [2.89, 2.71, 3.72], [13.46, 6.62, 9.91], [6.45, 0.8, 1.66], [2.47, 10.22, 0.16], [1.42, 12.63, 8.96], [0.74, 6.94, 5.31], [0.24, 0.53, 11.32], [8.06, 2.39, 4.91], [11.33, 8.86, 13.4], [13.85, 8.39, 11.42], [2.36, 13.21, 2.82], [12.5, 10.93, 13.47], [5.27, 7.0, 8.05], [9.32, 3.24, 11.2], [10.59, 0.27, 11.44], [5.45, 13.34, 5.24], [12.07, 1.31, 8.2], [0.73, 7.31, 13.19], [9.66, 9.64, 4.34], [2.67, 4.3, 0.22], [3.67, 0.21, 6.3], [0.57, 4.85, 6.34], [12.5, 9.42, 7.13], [7.9, 6.93, 10.76], [10.41, 5.88, 13.49], [2.81, 10.31, 6.34], [12.65, 3.31, 9.3], [11.36, 0.62, 13.63], [8.6, 1.54, 1.04], [4.12, 6.51, 11.74], [6.99, 12.31, 11.15], [12.66, 9.04, 3.23], [2.99, 3.02, 12.58], [11.83, 13.43, 2.3], [11.12, 6.65, 9.76], [4.77, 10.09, 11.28], [9.12, 12.13, 6.93], [7.55, 6.45, 4.99], [10.31, 1.91, 4.52], [1.99, 4.14, 10.75], [8.57, 4.55, 7.82], [0.26, 12.83, 6.95], [3.85, 6.7, 4.45], [10.09, 8.91, 1.18]]}}, "density": {"method": "The volume that VASP's r²SCAN+rVV10 gave after the learned potential's quench.", "known_error": "It was about 4% under the measured density in 32 chalcogenide glasses and films.", "g_per_cm3": 3.59}, "thermal_conductivity": {"method": "Calculated by the harmonic theory of Allen and Feldman, in r²SCAN+rVV10 without spin, by our plane-wave PAW DFT code. That relaxed the cell's atoms again at its volume, to 0.003 eV/Å, and found its force constants by perturbation theory, at 300 eV and Γ. They were interpolated to 4×4×4 wavevectors, with the long-ranged forces of the Born charges. A mode's diffusivity sums its couplings to the others by the heat flux, and we gave that sum's delta function a Gaussian's standard deviation of 0.49 meV, which is four spacings of the lower half of the modes. The modes have Bose–Einstein statistics, and the structure is frozen at every temperature. Anharmonicity, the long free paths of sound waves, any electrons' heat and a film's interfaces are left out.", "known_error": "It usually reads low, and it failed its check on changes. For about 35 chalcogenide glasses and films at room temperature, it gave a median of about 0.75 of the measured value, and 0.6 to 1.15 for eight in ten. Most bulk selenides read about 0.7, as did Ge₂Sb₂Te₅, the best-measured film, while one laboratory's films and two Te-rich glasses mostly read high. It followed the changes among bulk Ge–Ga–Se glasses, but among like tellurides it did worse than assuming none. Other temperatures are unchecked, and many such glasses soften or crystallise below 600 K.", "at_300_k_w_per_m_k": 0.15, "along_x_y_and_z_at_300_k_w_per_m_k": [0.12, 0.135, 0.195], "by_temperature_w_per_m_k": {"100 K": 0.133, "150 K": 0.142, "200 K": 0.146, "250 K": 0.148, "300 K": 0.15, "400 K": 0.151, "500 K": 0.152, "600 K": 0.152}}, "dielectric_response": {"method": "Perturbation theory in r²SCAN+rVV10 by our DFT code, on one shifted k-point, with the ions' part from the harmonic modes at Γ. One soft mode can dominate that part in a cell.", "known_error": "These weren't checked against measurements, and defect levels in a quenched cell's gap can inflate them. In 99 chalcogenide cells the electronic constant was a median 6% above that of a method in VASP, and the static one 9%.", "electronic_dielectric_constant": 5.51, "static_dielectric_constant": 6.95, "mean_born_charges_e": {"Ge": 2.47, "S": -1.12, "Se": -0.48}}, "run_times": ["r²SCAN+rVV10 relaxation, perturbation theory with a field and Allen–Feldman sums in our DFT code (100 atoms): 1,023 s on 16 vCPUs (AMD EPYC)."]}